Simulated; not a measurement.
{"formula": "Sr2NbVO6", "space_group": "C2/m", "property": "altermagnetism and spin splitting", "method": {"name": "r²SCAN+U (U = 1 eV on V)", "program": "dft", "known_error": "Its classing of a given order agreed with a second analysis for all 137 antiferromagnets in our tests, so it is as sure as the calculated order and structure."}, "notes": ["These values belong to the calculated collinear order, which may well not be the real one, and another order would have others.", "The remaining notes are on the crystal's structure and ground state.", "The crystal's structure is within 0.1 Å of space group I4/m.", "In our tests on oxides, the gap in r²SCAN with a U missed measured ones by 0.5 eV on average, and was about as often too wide as too narrow.", "r²SCAN+U can choose the wrong magnetic order, or give one to a crystal that really has none."], "values": {"is_altermagnet": false, "largest_spin_moment_within_a_sphere_μB": 1.45, "best_other_order_less_best_altermagnet_meV_per_magnetic_atom": -30}, "structure": {"cell": {"a": 7.921, "b": 7.999, "c": 7.852, "beta": 90.01}, "sites": [["Sr", "8j", 0.2497, 0.2498, 0.2498], ["Nb", "2a", 0, 0, 0], ["Nb", "2d", 0, 0.5, 0.5], ["V", "2b", 0, 0.5, 0], ["V", "2c", 0, 0, 0.5], ["O", "4g", 0, 0.2454, 0], ["O", "4h", 0, 0.249, 0.5], ["O", "4i", 0.0314, 0, 0.7489], ["O", "4i", 0.2508, 0, 0.0313], ["O", "4i", 0.2546, 0, 0.4675], ["O", "4i", 0.4681, 0, 0.7508]], "relaxed_in": "r²SCAN+U (U = 1 eV on V)", "starting_structure": "a calculated one from the Alexandria database"}, "ground_state": {"method": "r²SCAN+U", "program": "dft", "energy_above_hull_meV_per_atom": 0, "magnetic_order": "antiferromagnetic"}, "notes_on_the_results": {"notes": ["In the calculated order, spins are parallel out to 5.58 Å, and opposed in all of the V1–V2 pairs at 5.60 Å and in all of the V1–V1 pairs at 5.63 Å. An element's sites are numbered as they come in the structure. The real crystal's pattern can be another.", "It isn't an altermagnet, since a translation takes one spin's atoms to the other's, which makes the two spins' bands the same at every k-point. Of the orders that were searched, the best altermagnet lies 30 meV per V higher. That compares the best order of each sort on the structure and k-points of the search's rougher runs, and so leaves out what each gains by relaxing. The two oppose about the same shares of the near pairs of spins, so a list of orders by those shares may show them as one.", "The remaining notes are on the crystal's structure and ground state.", "The crystal's relaxation began in space group P2_1/c with 20 atoms in the primitive cell, and didn't keep that symmetry."]}}